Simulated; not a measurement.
{"formula": "SrMoAsO6", "space_group": "P312", "property": "orbital make-up of the electronic states", "method": {"name": "r²SCAN+U (U = 2.7 eV on Mo), with Löwdin's projections of the states", "program": "our DFT code", "known_error": "In our tests on eleven compounds of Cr to Ni, VASP's U, which acts on other orbitals than our DFT code's, gave the d states 1 to 9 points more of the valence edge, in one made the lowest empty state another band's, and moved the d states' centre up by up to 0.4 eV and the anion's p down by up to 0.6 in the five where those were compared, while another choice of orbitals often changes a share by 10 to 60% of itself."}, "notes": ["Our DFT code projects the states on free atoms' orbitals, made orthogonal by Löwdin's method, and our own script averages over energy, so counts and shares are approximate.", "A shell's centre is the mean energy of the middle 80% of its filled states, over all its element's atoms, and its marks are the means around their 10% and 90% points. Its count includes its share of the bonds, so a formally empty shell has one too.", "What a shell has below the lowest energy that is counted, as in the 2s bands of N, O and F, is left out, so its count can be short.", "Energies are from the valence-band top, and states are counted down to −12 eV, or −17 for As 4s. A shell may have gaps between its marks, so its centre is a mean and needn't be a level. Weight in a distant band can pull a mark far out, and the centre too.", "The U lowers the filled states of the shell that it acts on and raises the empty ones, so these figures depend on its size.", "The shares of the highest filled and the lowest empty state are means over any states that are degenerate with them. Those within 0.3 eV can differ, since a flatter band nearby can outweigh that state.", "The rest of the states lies in shells that aren't named, such as most elements' outer s, or in no orbital, as between the atoms. Most metals' empty p shells aren't projected on, so their neighbours' counts and shares take in part of that weight.", "The empty d shell of Sr is projected on for the shares, and not for the counts.", "The d shell of Sr is wide enough to take in part of the neighbours' states, so its weight in the filled states can be too high.", "The remaining notes are on the crystal's structure and ground state.", "The gap in r²SCAN+U may be too narrow, but a U on Mo or W can also open a gap in a crystal that is really a metal.", "r²SCAN+U can choose the wrong magnetic order, or give one to a crystal that really has none.", "A U can give moments to a compound with one d electron that really has none, as it does the metal SrVO₃, and VO₂, whose ions really pair."], "caution": "The crystal's structure or ground state is in some doubt; see the notes after the results.", "values": {"filled_shells": {"Mo 4d": {"electrons_per_atom": 3.4, "centre_eV": -4.56, "lower_mark_eV": -7.0, "upper_mark_eV": -0.9}, "As 4s": {"electrons_per_atom": 0.7, "centre_eV": -10.02, "lower_mark_eV": -10.3, "upper_mark_eV": -6.4}, "As 4p": {"electrons_per_atom": 1.1, "centre_eV": -6.5, "lower_mark_eV": -7.1, "upper_mark_eV": -4.1}, "O 2p": {"electrons_per_atom": 4.9, "centre_eV": -3.63, "lower_mark_eV": -6.7, "upper_mark_eV": -2.0}}, "shares_within_0.3_eV_of_the_valence_band_top_percent": {"O 2p": 47, "Mo 4d": 46, "As 4s": 2, "As 4p": 2, "Sr 4d": 1, "the rest": 3}, "shares_within_0.3_eV_of_the_conduction_band_bottom_percent": {"Mo 4d": 62, "O 2p": 29, "As 4s": 4, "Sr 4d": 1, "As 4p": 1, "the rest": 3}, "shares_of_the_highest_filled_state_percent": {"O 2p": 50, "Mo 4d": 45, "As 4p": 2, "As 4s": 1, "the rest": 2}, "shares_of_the_lowest_empty_state_percent": {"Mo 4d": 60, "O 2p": 26, "As 4s": 7, "Sr 4d": 2, "As 4p": 1, "the rest": 4}}, "structure": {"cell": {"a": 5.12, "c": 5.314}, "sites": [["Sr", "1a", 0, 0, 0], ["Mo", "1d", "1/3", "2/3", 0.5], ["As", "1f", "2/3", "1/3", 0.5], ["O", "6l", 0.4003, 0.0184, 0.3007]], "relaxed_in": "r²SCAN+U (U = 2.7 eV on Mo)", "starting_structure": "a calculated one from the Alexandria database"}, "ground_state": {"method": "r²SCAN+U", "program": "our DFT code", "energy_above_hull_meV_per_atom": 72, "magnetic_order": "antiferromagnetic"}, "notes_on_the_results": {"notes": ["The remaining notes are on the crystal's structure and ground state.", "The electrons with a U may settle in several states, and this is the lowest that a search found in this cell."]}, "run_times": {"this_property": ["Our DFT code, r²SCAN+U single point with density of states, 2 runs (18 atoms, 6×6×6 k-mesh, 13×13×13 k-mesh for the density of states, spin-polarised): 3.2 to 3.3 min each on 16 vCPUs (AMD EPYC).", "Of these, the runs added for the analysis of the shells (methods run: r²SCAN+U) used 53 vCPU-minutes.", "Of these, the runs added for the analysis of the band edges (methods run: r²SCAN+U) used 51 vCPU-minutes.", "A calculation may also rest on runs that weren't added for it."]}}